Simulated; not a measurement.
{"formula": "Nb5GaSb2", "space_group": "I4/mcm", "property": "core-level shift in X-ray photoemission", "of": {"line": "Nb 3d", "reference": "niobium, in space group 229"}, "method": {"name": "r²SCAN without spin–orbit coupling, with a core electron lifted to the Fermi level on one atom in a supercell of 48 atoms, and the valence electrons relaxed (ΔSCF). Our own script subtracts the reference crystal's result", "program": "VASP 6.6.1", "known_error": "In our tests on 43 lines of metals it missed the measured shifts by 0.3 eV on average, and Pd's and Pt's in intermetallics were about 0.6 too high."}, "notes": ["The sites of Nb are numbered as the structure lists them, and a value without a site is the mean over its atoms.", "A positive shift is a higher binding energy than the reference's. The initial-state part is from the level's depth in the ground state, and the screening part is positive where the hole is screened less well than in the reference. Satellites, vibrations and surfaces are left out.", "The level's depth is from the crystal's own cell, and the screening part from two runs of the supercell with the same settings, with the hole and without. There the hole's atom is a species of its own, and the others may have softer PAW files.", "The reference was calculated at its measured structure."], "structure": {"cell": {"a": 10.588, "c": 5.213}, "sites": [["Nb", "4b", 0, 0.5, 0.25], ["Nb", "16k", 0.0722, 0.2199, 0], ["Ga", "4a", 0, 0, 0.25], ["Sb", "8h", 0.1685, 0.6685, 0]], "relaxed_in": "r²SCAN", "starting_structure": "a calculated one from the Materials Cloud three-dimensional crystals database, as copied in the data set Massive Atomic Diversity"}, "values": {"binding_energy_from_the_fermi_level_eV": 203.23, "binding_energy_shift_eV": 0.93, "initial_state_part_eV": 1.01, "screening_part_eV": -0.08, "binding_energy_from_the_fermi_level_by_site_eV": {"Nb1": 203.03, "Nb2": 203.28}, "binding_energy_shift_by_site_eV": {"Nb1": 0.72, "Nb2": 0.98}, "initial_state_part_by_site_eV": {"Nb1": 0.77, "Nb2": 1.07}, "screening_part_by_site_eV": {"Nb1": -0.05, "Nb2": -0.09}, "counted_from": "the Fermi level", "reference_counted_from": "the Fermi level"}, "ground_state": {"method": "r²SCAN", "program": "our DFT code", "energy_above_hull_meV_per_atom": 9, "magnetic_order": "none"}, "run_times": {"this_property": ["VASP, r²SCAN ground state with its core levels, 2 runs: 19 s (1 atom, 23×23×23 k-mesh) and 11 min (16 atoms, 320 k-points) on 16 vCPUs (AMD EPYC).", "VASP, r²SCAN ΔSCF core-level binding energy from a ground state and a core-hole run, 3 runs: from 7.2 min (27 atoms, 4×4×4 k-mesh) to 29 min (48 atoms, 3×3×3 k-mesh) on 16 vCPUs, summing to 50 min.", "Together these used 16 vCPU-hours.", "Its runs, timed or not, include those on its reference."]}}